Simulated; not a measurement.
{"formula": "Tl2BeGeTe4", "space_group": "I-42m", "property": "refractive index and optical absorption", "method": {"name": "r²SCAN with spin–orbit coupling, by independent particles, with the shift that would give HSE06's gap without the coupling, and without excitons, local fields or phonons", "program": "dft", "known_error": "In our tests it missed 15 measured gaps of compounds of Tl, Pb or Bi by 0.4 eV on average, mostly too low, and eight refractive indices were 4% too high."}, "notes": ["Each transition is smeared by 0.1 eV, which limits how well an onset is placed.", "The remaining notes are on the crystal's structure and ground state.", "Without spin–orbit coupling, a narrow gap in r²SCAN+rVV10 of a compound of Sb, Te, Hg or Tl can be too wide as well as too narrow.", "With spin–orbit coupling a gap in r²SCAN+rVV10 is usually too narrow, so it needn't be nearer the real one than the gap without."], "values": {"refractive_index_at_long_wavelengths": 3.62, "electronic_permittivity": 13.1, "refractive_index_at_589_nm": 3.91, "refractive_index_at_589_nm_by_polarisation": {"across c": 3.61, "along c": 4.44}, "birefringence_at_long_wavelengths": 0.196, "birefringence_at_589_nm": 0.832, "abbe_number": null, "onset_of_direct_absorption_at_1_per_μm_eV": 1.0, "onset_above_band_gap_eV": 0.38, "onset_of_direct_absorption_at_10_per_μm_eV": 1.52, "direct_absorption_at_589_nm_per_μm": 26, "efficiency_of_an_ideal_solar_cell_0.5_μm_thick_by_direct_absorption_percent": 15.9}, "structure": {"cell": {"a": 8.439, "c": 6.625}, "sites": [["Tl", "4c", 0, 0.5, 0], ["Be", "2a", 0, 0, 0], ["Ge", "2b", 0, 0, 0.5], ["Te", "8i", 0.1627, 0.1627, 0.2383]], "relaxed_in": "r²SCAN+rVV10", "starting_structure": "a calculated one, made by putting other elements into a structure from the Materials Project or the Crystallography Open Database and relaxing it with the learned potential PET-OMat"}, "ground_state": {"method": "r²SCAN+rVV10", "program": "dft", "energy_above_hull_meV_per_atom": 19, "magnetic_order": "none"}, "notes_on_the_results": {"notes": ["Every transition is moved up by 0.15 eV, which without the coupling would make the least direct gap 0.80 eV, as in HSE06. The coupling narrows r²SCAN's least direct gap by 0.15 eV, to 0.49 eV, which the shift makes 0.65 eV. It narrows r²SCAN's band gap by 0.17 eV, and the same change turns the 0.79 eV in HSE06 into 0.62 eV.", "Direct absorption that is under 1 per μm, but can still matter in a thick piece, begins at the least direct gap of 0.65 eV.", "Some polarisation reaches 1 per μm at 0.97 eV, and at 1.20 eV all of them do, a spread of 0.23 eV. By axis, it is first reached at 0.97 eV across c and 1.20 eV along c.", "Up to 8 eV, the mean ε₂, smoothed by 0.1 eV, has a peak of 16 at 3.2 eV.", "Light of 589 nm lies above the direct gap, so the index there is the real part of a complex one, which we haven't tested and which can change fast with the wavelength. The mean index doesn't rise from 656 nm to 486, where it is 4.10 and 3.88, so it has no Abbe number.", "Sunlight (AM1.5G) offers 61.6 mA/cm² above the band gap of 0.62 eV, of which a film 500 nm thick on a mirror, with no reflection at its front, absorbs 50.4. With only the radiative loss of a perfect absorber with that gap, a film's efficiency would be 15.9%.", "Without the coupling, by the same functional and shift, absorption would reach 1 per μm at 1.22 eV, which is 0.43 eV above its band gap of 0.79 eV; the spread between polarisations would be 0.31 eV; at 589 nm the absorption would be 21 per μm and the index 4.13; a film's efficiency would be 18.6%."]}, "run_times": {"this_property": ["r²SCAN single point, 2 runs (8 atoms): 4 s (45 k-points) and 6 s (192 k-points) on 4 vCPUs (AMD EPYC).", "r²SCAN single point with band energies, 3 runs (8 atoms, 96 k-points): from 9 s (bands at 17 k-points) to 28 s (bands at 43 k-points) on 4 vCPUs, summing to 65 s.", "HSE06 single point with band energies (8 atoms, 4×4×4 k-mesh, bands at 4 k-points): 32 s on 16 vCPUs (Intel Xeon).", "r²SCAN+SOC single point with band energies (8 atoms, 4×4×4 k-mesh, with a search for the band edges over many further k-points): 19 s on 16 vCPUs (Intel Xeon).", "r²SCAN+SOC ground state and band symmetries (8 atoms, 4×4×4 k-mesh): 34 s on 16 vCPUs (Intel Xeon).", "r²SCAN+SOC single point with independent-particle optics (8 atoms, 5×5×5 k-mesh, 20×20×20 k-mesh for the optics, 190 bands): 13 min on 16 vCPUs (Intel Xeon).", "r²SCAN single point with independent-particle optics (8 atoms, 5×5×5 k-mesh, 20×20×20 k-mesh for the optics, 95 bands): 2.1 min on 16 vCPUs (Intel Xeon).", "r²SCAN single point with independent-particle optics (8 atoms, 192 k-points, 48-point k-mesh for the optics, 95 bands, k·p interpolation between the k-points): 61 s on 4 vCPUs (Intel Xeon).", "Together these used 4.6 vCPU-hours."]}}